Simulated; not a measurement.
{"formula": "Sr4CoNbO8", "space_group": "Cmmm", "property": "lattice thermal conductivity", "of": {"temperature_K": 600}, "method": {"name": "the phonons' Boltzmann equation with three-phonon, four-phonon and isotope scattering, and wave-like tunnelling between branches, on forces from r²SCAN+U", "program": "The DFT code, phono3py 4.13 and FourPhonon 1.3, with our own scripts for the force constants", "known_error": "In our test of r²SCAN near 300 K on 7 crystals with such strongly damped phonons, it was typically a factor of 1.4 from the measured value, and mostly too low."}, "notes": ["The crystal is taken as perfectly ordered, and any mixing of its elements on one kind of site, as in a solid solution, would usually lower the conductivity, and greatly if their masses differ widely.", "The conductivity is a mean over directions, for the perfect lattice as it is at 0 K, whether or not that survives to this temperature.", "The force constants were fitted to the forces in 100 randomly displaced supercells, with Born charges found by perturbation theory with r²SCAN+U.", "The strongest bonds set the cubic forces' share, which says little of a loosely held atom.", "The carriers' medians are weighted by the heat that each mode carries, and that of the free path needn't be the product of the other two. These medians follow whichever modes still carry the heat, so more scattering can raise them.", "Branches are counted from the lowest at each wavevector.", "The phonons' mesh has 486 wavevectors, and a listed mode's share of the heat is that of all its equivalent wavevectors together. The modes nearest Γ also stand for the longer waves that the mesh misses, so their shares, and those of the lowest frequencies, depend on the mesh.", "Tunnelling between branches is in the conductivity, and is left out of the shares of the heat and of the medians.", "An element's sites are numbered in the order in which the structure lists them.", "Wavevectors q are in the reciprocal axes of the conventional cell. After ≡ comes the shortest equivalent one.", "The remaining notes are on the crystal's structure and ground state.", "In a compound of low-spin Fe, Co or Ni without moments, the gap in r²SCAN+U can be too wide as well as too narrow."], "caution": "Some of these results are doubtful; see the notes after them.", "structure": {"cell": {"a": 5.456, "b": 12.669, "c": 5.439}, "sites": [["Sr", "4i", 0, 0.3515, 0], ["Sr", "4j", 0, 0.1442, 0.5], ["Co", "2a", 0, 0, 0], ["Nb", "2c", 0.5, 0, 0.5], ["O", "4i", 0, 0.1575, 0], ["O", "4j", 0, 0.3399, 0.5], ["O", "8o", 0.2467, 0, 0.2468]], "relaxed_in": "r²SCAN+U (U = 2.3 eV on Co)", "starting_structure": "a calculated one from the Materials Project"}, "values": {"conductivity_W_per_m_K": 3.4, "conductivity_by_axis_W_per_m_K": {"a": 3.7, "b": 2.9, "c": 3.6}, "isotopically_pure_conductivity_W_per_m_K": 3.4, "conductivity_in_100_nm_grains_W_per_m_K": 2.7, "conductivity_by_axis_within_one_100_nm_grain_W_per_m_K": {"a": 2.9, "b": 2.3, "c": 2.9}, "frequency_below_which_heat_is_carried_in_100_nm_grains_cm-1": {"50%": 83, "90%": 408}, "percent_of_heat_by_the_lowest_three_branches_in_100_nm_grains": 57, "lattice_thermal_diffusivity_mm2_per_s": 1.2, "isochoric_heat_capacity_MJ_per_m3_K": 2.9, "heat_carriers": {"median_free_path_nm": 23, "median_speed_km_per_s": 3.4, "median_lifetime_ps": 5.0, "percent_of_heat_capacity_that_carries_half_the_heat": 0.53}, "frequency_below_which_heat_is_carried_cm-1": {"50%": 70, "90%": 365}, "percent_of_heat_by_frequency_cm-1": {"0 to 100": 67, "100 to 200": 14, "200 to 300": 7, "300 to 400": 4, "400 to 500": 3, "500 to 600": 2, "over 600": 3}, "percent_of_heat_by_branch": {"1": 23, "2": 23, "3": 21, "4": 1, "5": 1, "6": 1, "7 to 42": 31}, "modes_that_carry_the_most_heat": [{"branch": 3, "at": "q = (1/9, 1/3, 1/9)", "equivalent_wavevectors": 8, "frequency_cm-1": 83, "speed_km_per_s": 6.0, "lifetime_ps": 4.9, "percent_of_heat": 3.2}, {"branch": 3, "at": "q = (1/9, 0, 1/9)", "equivalent_wavevectors": 4, "frequency_cm-1": 65, "speed_km_per_s": 6.3, "lifetime_ps": 8.5, "percent_of_heat": 3.1}, {"branch": 3, "at": "q = (0, 1/3, 1/9)", "equivalent_wavevectors": 4, "frequency_cm-1": 71, "speed_km_per_s": 6.0, "lifetime_ps": 7.0, "percent_of_heat": 2.8}, {"branch": 2, "at": "q = (0, 0, 1/9)", "equivalent_wavevectors": 2, "frequency_cm-1": 29, "speed_km_per_s": 4.1, "lifetime_ps": 32, "percent_of_heat": 2.8}, {"branch": 1, "at": "q = (1/9, 0, 0)", "equivalent_wavevectors": 2, "frequency_cm-1": 24, "speed_km_per_s": 3.5, "lifetime_ps": 44, "percent_of_heat": 2.7}, {"branch": 2, "at": "q = (1/9, 0, 0)", "equivalent_wavevectors": 2, "frequency_cm-1": 29, "speed_km_per_s": 4.1, "lifetime_ps": 30, "percent_of_heat": 2.6}, {"branch": 3, "at": "q = (1/9, 1/3, 0)", "equivalent_wavevectors": 4, "frequency_cm-1": 70, "speed_km_per_s": 6.0, "lifetime_ps": 6.6, "percent_of_heat": 2.6}, {"branch": 3, "at": "q = (0, 0, 1/9)", "equivalent_wavevectors": 2, "frequency_cm-1": 45, "speed_km_per_s": 6.4, "lifetime_ps": 12, "percent_of_heat": 2.5}], "heat_capacity_weighted_anharmonic_linewidth_percent_of_frequency": 4.4, "cubic_forces_at_classical_thermal_displacements_percent_of_harmonic": 20, "four_phonon_percent_of_heat_carrying_phonons_scattering": 15, "tunnelling_percent_of_conductivity": 16}, "ground_state": {"method": "r²SCAN+U", "program": "dft", "energy_above_hull_meV_per_atom": 0, "magnetic_order": "none"}, "notes_on_the_results": {"notes": ["The conductivity would be 17% higher without four-phonon scattering, and 1% lower in the relaxation-time approximation.", "Our own correction for the longest sound waves, which phono3py's mesh samples poorly, gives 14% of the conductivity.", "The grains' walls are taken to scatter every phonon. The conductivity in grains includes 0.55 W/(m K) of tunnelling, which was calculated again with the walls' scattering added to the modes' widths. The values by axis within one grain include tunnelling.", "Tunnelling isn't calculated again for the mean values without four-phonon scattering and with one isotope of each element, but is held at 0.55 W/(m K).", "By the fitted force constants, the lowest optical mode at Γ is 106 cm⁻¹, moving the atoms mostly along c, with 90% of its kinetic energy on Sr (90% on Sr2); and the lowest mode of the waves that double the cell, at the zone-boundary point q = (1, 0, 0) ≡ (0, 1, 0), is 71 cm⁻¹, moving the atoms mostly along a, with 51% of its kinetic energy on Sr (33% on Sr2 and 18% on Sr1), 20% on Nb, 19% on O (13% on O3) and 10% on Co. A mode can be low because its atoms are heavy, so these shares needn't show which atom is held most loosely.", "At 600 K its phonons are strongly damped. Heat then also shifts their frequencies, which is left out, and can change the value by a third or more.", "A separate calculation of its harmonic spectrum, by frozen waves, found no imaginary mode at its own wavevectors."]}, "run_times": {"this_property": ["Drawing of randomly displaced supercells: 3 s on 4 vCPUs (AMD EPYC).", "r²SCAN+U single point, 58 runs: from 7 s (70 atoms, 4 k-points) to 15 s (42 atoms, 18 k-points) on 16 vCPUs, summing to 11 min.", "r²SCAN+U single point, 46 runs: from 12 s (42 atoms, 4 k-points) to 30 s (56 atoms, 6 k-points) on 4 vCPUs (AMD EPYC), summing to 14 min.", "r²SCAN+U DFPT permittivity and Born charges with their ground state (14 atoms, 96 k-points, further k-points of its own for the field's response): 18 s on 16 vCPUs (AMD EPYC).", "phono3py and FourPhonon, phonon Boltzmann transport with three-phonon scattering and randomly sampled four-phonon processes, after a fit of force constants to given forces (14 atoms, 486 three-phonon q-points): 3.3 min on 16 vCPUs (Intel Xeon).", "Together these used 4.7 vCPU-hours."]}}